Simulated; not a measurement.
{"formula": "Ca2FeAlO5", "space_group": "Pnma", "property": "magnetocrystalline anisotropy and orbital moments", "method": {"name": "r²SCAN with spin–orbit coupling, in the projected form, by second variation, without the spins' canting", "program": "dft", "known_error": "On insulators with first-row d³ or high-spin d⁵ ions in our tests, it missed the measured anisotropy by up to 0.35 meV per magnetic atom. On eight of those in the DFT code, second variation missed by up to 0.13 meV, which was half of that crystal's measured value, and gave the wrong sign for one with a tiny anisotropy. r²SCAN has no unique form for spins that can tilt. On 60 random magnets with small cells, in the DFT code but with older PAW data and coarser k-meshes, the spin–orbit part in its multicollinear form, which we trust less, differed from the projected form's by a median of 21%, and had the other sign for 6."}, "notes": ["These values belong to the calculated collinear order, which may well not be the real one, and another order would have others.", "The anisotropy is for 0 K, and includes the dipolar energy. We haven't tested the orbital moments against measurements.", "An element's sites are numbered as they come in the structure.", "The remaining notes are on the crystal's structure and ground state.", "In our tests on oxides, the gap in r²SCAN with a U missed measured ones by 0.5 eV on average, and was about as often too wide as too narrow.", "r²SCAN+U can choose the wrong magnetic order, or give one to a crystal that really has none."], "caution": "Some of these results are doubtful; see the notes after them.", "structure": {"cell": {"a": 5.231, "b": 14.987, "c": 5.344}, "sites": [["Ca", "8d", 0.0065, 0.1047, 0.4811], ["Fe", "4c", 0.057, 0.25, 0.937], ["Al", "4a", 0, 0, 0], ["O", "4c", 0.42, 0.25, 0.8937], ["O", "8d", 0.0109, 0.6347, 0.9512], ["O", "8d", 0.2496, 0.5089, 0.2505]], "relaxed_in": "r²SCAN+U (U = 2.5 eV on Fe)", "starting_structure": "a calculated one from the Materials Project"}, "values": {"anisotropy_constant_MJ_per_m3": 0.015, "anisotropy_energy_meV_per_magnetic_atom": 0.0097, "easy_axis": "a", "hard_axis": "c", "direction_is_clear_of_the_known_error": false, "orbital_moments_μB": {"spins along a": {"Fe": 0.017, "O2": 0.002}, "spins along b": {"Fe": 0.016, "O2": 0.0}}}, "ground_state": {"method": "r²SCAN+U", "program": "dft", "energy_above_hull_meV_per_atom": 12, "magnetic_order": "antiferromagnetic"}, "notes_on_the_results": {"notes": ["In the calculated order, spins are opposed in all of the Fe–Fe pairs at 3.29 Å and in all at 4.25 Å. The real crystal's pattern can be another.", "Spin–orbit coupling is added to the collinear state by second variation. In r²SCAN the spin moments within atomic spheres are Fe ±3.58, O2 ±0.19 μB. This calculation leaves out the U, so its moments and gap differ from the ground state's. Without spin–orbit coupling, and on a rough k-mesh, the gap is about 2.1 eV.", "The easiest direction comes out as a. Spins along b cost 0.0097 meV per magnetic atom more, and along c, the hardest, 0.0237. The barrier between the first two is K = 0.0149 MJ/m³. K is less than semilocal functionals usually miss by in an insulator, so which direction is easier isn't settled.", "In meV per magnetic atom, the energy along b less that along a is made of +0.087 from spin–orbit coupling in second variation and −0.078 from the dipolar fields between the atoms (without a sample's shape). Half the change in each element's spin–orbit energy is Ca −0.002, Fe +0.056, Al +0.000, O +0.030. That splits what two elements cause together equally between them, and would add up to the first part if second order were exact.", "Orbital moments are means over a site's atoms, projected on orthogonalised (Löwdin) atomic orbitals, in second variation, and positive where parallel to the atom's spin.", "The dipolar part is summed over the spin density of the run without spin–orbit coupling. It leaves out each atom's field on itself, taking an atom to be all the points that lie nearest to it. With touching spheres as the atoms, it would be −0.061 meV per magnetic atom, in place of −0.078.", "In its projected form, r²SCAN sees the spin density only along the direction that is being tested, so a tilt of the spins away from that direction has no exchange field. Symmetry lets the spins cant when they lie along some of these directions. The projected form leaves out the energy of that canting, which can exceed the whole anisotropy, and reverse its sign. Second variation in the multicollinear form, which includes canting but can also give an ion a false anisotropy, above all one of spin ½, would make the whole energy along b less that along a −0.0019 meV per magnetic atom, in place of +0.0097, and b the easiest direction.", "The finest k-mesh has 288 points, with a smearing of 0.05 eV. The directions are compared by their free energies at that smearing. The PAW data and the cutoff, of 594 eV, are the defaults of the DFT code.", "The remaining notes are on the crystal's structure and ground state.", "The crystal lies 12 meV per atom above another structure of this formula, one from the Materials Project in space group Ima2."]}, "run_times": {"this_property": ["r²SCAN single point (36 atoms, 36 k-points, spin-polarised): 82 s on 8 vCPUs (Intel Xeon).", "NumPy and SciPy, dipolar sum over the spin density: 56 s on 8 vCPUs (Intel Xeon).", "r²SCAN single point with force-theorem magnetic anisotropy, continued from the converged state, 3 runs (36 atoms, 36 k-points, spin-polarised): from 3.4 min to 14 min (288-point k-mesh for the non-self-consistent bands) on 8 vCPUs (Intel Xeon), summing to 31 min.", "Together these used 4.4 vCPU-hours."]}}